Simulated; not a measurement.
{"reaction": "[Ce(H₂O)₈]³⁺ + C₆H₁₂NO₄⁻ ⇌ [Ce(C₆H₁₂NO₄)(H₂O)₄]²⁺ + 4 H₂O", "what": "Binding of C₆H₁₂NO₄⁻, to give Ce(III) with 1 × bicinate, at a net charge of +2", "ligand": {"name": "bicinate", "as_a_neutral_molecule": "C₆H₁₃NO₄", "SMILES_without_its_movable_protons,_and_with_its_donors_numbered": "[N:1](CC[O-:4])(CC[O-:5])CC([O-:2])=[O:3]"}, "about": "An equilibrium in water at 25 °C and infinite dilution, of the sort that decides what wet etches, cleans and polishes dissolve and keep in solution. A complex here has one central atom, and is given in its lowest form found, with whatever number of bound waters that has. Ions and ligands are crossed to fill series, so many of these species would really precipitate, polymerise or react further, or form too slowly to be seen, and none of that is considered.", "series": ["Binding of C₆H₁₂NO₄⁻, to give M(III) with 1 × bicinate, at a net charge of +2", "Binding of L, with a charge of −1, to give Ce(III) with 1 × L, at a net charge of +2", "Binding of C₆H₁₂NO₄⁻, to give Ce(III) with n × bicinate, at a net charge of +3 − n"], "method": {"solvent": "There are two models of the water, both inside a continuum. The fuller one gives each solute 12 explicit outer waters, beyond any that are bound to its centre. The other has no outer waters. The continuum has no hydrogen bonds, and hydrates small or highly charged ions too weakly, so without outer waters a reaction that neutralises charge is often too favourable by many powers of ten.", "structures": "The learned potential OrbMol-v2, with a cheap continuum and corrections from DFT, searched the number of bound waters, the donors, the protons' places, the shape and the conformation. The lowest forms were then relaxed in B3LYP-D4 by PySCF, in C-PCM water with SMD's radii, with def2-SVP on H to F, def2-TZVP on heavier atoms (less the main groups' f functions), and diffuse functions on N, chalcogens and halogens. They were ranked by their free energy in ωB97M-V, the main method, less 8 kJ/mol for each bound water, which is our estimate of its gain from outer waters. The lowest was given outer waters, as were any close second and any likely form with one or two more bound waters, which may last only among outer ones. The lowest of those was then taken, by that method and the potential's vibrations, or by DFT's own where those were in doubt. It's used in every method. The model with no outer waters uses the form from which that cluster was begun, which needn't be its own lowest. Except under its clusters, a species is described below as it is with no outer waters.", "outer_waters": "The learned potential searched about 250 arrangements of the outer waters on that form, and B3LYP-D4 relaxed the whole of the likeliest cluster in which the solute keeps its protons and ligands. Its vibrations are from one-sided differences of DFT's forces, less the potential's estimate of their anharmonic error. A solute X has the chemical potential of X(H₂O)₁₂, less that of (H₂O)₁₂ at a twelfth of the liquid's concentration. One minimum so stands for the liquid's many arrangements. Bound waters may come off as it relaxes, which leaves more than 12 outer ones, and those further ones are subtracted at water's own chemical potential. The solute's conformation isn't searched again among the waters, so it may keep an inner hydrogen bond that they would really open. A free ligand, or an ion with only water's ligands, usually has the mean of two or three independent searches. Any CCSD(T) value with outer waters is ωB97M-V's, plus what CCSD(T) changes in the reaction without them, in which each proton is for this counted as H₃O⁺ less H₂O. There is none if a species has another form among the waters.", "free_energies": "All methods share the terms for nuclear motion: a rigid rotor with B3LYP-D4's unscaled harmonic vibrations, from differences of its forces, with Grimme's free-rotor entropy for modes under about 100 cm⁻¹. Small imaginary wavenumbers, which waters' nearly free turns often give, count as real. The terms include the spin's multiplicity and the symmetry number, which for a complex and its clusters is that of its donors on the nearest ideal polyhedron, halved if it's chiral and its ligand isn't. A linear complex has the whole molecule's, if that is larger. Other forms, conformers and orbital degeneracy aren't counted. Solutes are at 1 mol/L, and water is the pure liquid.", "stand_ins": "So it searched again, with a closed-shell element standing in for the centre, for the forms and outer waters of [Ce(H₂O)₈]³⁺, and for the forms and outer waters of [Ce(C₆H₁₂NO₄)(H₂O)₄]²⁺. DFT relaxed both results with the real element, and the second was taken if it was clearly lower or a new form.", "energies": "Final energies are single points by PySCF, in the def2-TZVPD basis with density fitting, in SMD's continuum of water at 25 °C, with SMD18's radii for Br and I and at least 2 Å for each metal. Elements past Kr have def2's scalar-relativistic core potentials, and there is no other relativity, no spin–orbit coupling and no counterpoise correction. The second continuum is C-PCM, with 1.2 times the van der Waals radii (1.32 Å for H, and at least 2.4 Å for metals) and no surface tensions. The values in a vacuum are on the same structures. There most ions with two or more negative charges don't bind their last electrons, which only the basis holds in. Ce has def2-TZVP, with no diffuse functions. Open shells are unrestricted. Several fillings of the centre's open shell were tried where its levels lie close. ", "water": "With outer waters, a water molecule's chemical potential is the step from (H₂O)₁₂ to (H₂O)₁₃, by the means of about 16 searches of each. Without them, it's that of one molecule in the continuum, at 55.34 mol/L.", "properties": "Charges, spins and Wiberg's bond orders are of ωB97M-V's orbitals in SMD, in intrinsic atomic orbitals that are built on the free atoms' Hartree–Fock orbitals. The frontier levels are that calculation's too, where the lowest empty one is often a diffuse state, and the dipole is about the centre of mass.", "tests": "Of 464 species that were searched again with twice the starts, 13 came out over 14 kJ/mol lower with outer waters, which is 2.5 powers of ten in a constant, and 13 as much higher. The largest fall was 25 kJ/mol. Of 925 searches of outer waters on ions that had several, 1 ended over 25 kJ/mol above their middle one, or the lower of two. Such a stray is left out, but wouldn't be noticed in a complex with a ligand, which nearly always has only one. In 189 reactions with no outer waters, ωB97M-V/def2-QZVPPD was 2.9 kJ/mol from the main method on average (4.2% of their free energies' mean size). In 189 reactions with no outer waters, ωB97M-V by Psi4 was 0.9 kJ/mol from the main method on average (1.3% of their free energies' mean size).", "runs": "The runs below include those on rival forms, whose warnings needn't apply to the forms that are used."}, "results": [{"model": "with 12 outer waters", "equation": "[Ce(H₂O)₈]³⁺ + C₆H₁₂NO₄⁻ ⇌ [Ce(C₆H₁₂NO₄)(H₂O)₄]²⁺ + 4 H₂O", "known_error": "Against 553 binding constants that were measured, or follow from measured constants, ωB97M-V's values with 12 outer waters were 2.5 powers of ten off on average (50% of their mean size), with a mean error of +1.8. The other methods' average misses were: PBE0-D3(BJ) 3.3, r²SCAN-D4 2.9, CCSD(T) 2.5 (on 131). Between like-charged cases that differ only in the ion or the ligand, the 2741 changes were off by 67% of their measured mean size, and 92% of the 1754 of a power of ten or more had the right sign. Within one oxidation state, the 2708 changes were off by 67% of their measured mean size, and 92% of the 1736 of a power of ten or more had the right sign. The check of ωB97M-V, whose marks were 2 powers of ten, 50% and 85%, was missed. For the 80 with a ligand that we class, like this one, as binding by three or more donors, the mean error was +6.2, with a standard deviation of 4.0. For the 51 with this case's charges, the mean error was +0.3, with a standard deviation of 2.1. For the 12 with this ion, the mean error was +1.8, with a standard deviation of 2.0. Too few have this ligand to give an error for those.", "scatter": "Independent searches of one solute's outer waters scatter by about 6 kJ/mol, which here is a standard deviation of about 1.4 in the value.", "log₁₀ K of binding": {"ωB97M-V": 8.4, "PBE0-D3(BJ)": 10.4, "r²SCAN-D4": 8.6}, "agreement": "The 3 methods agree in sign, and span 2.0, or 24% of ωB97M-V's value. They share the structures and the model of the water, whose errors aren't in that spread."}, {"model": "with no outer waters", "equation": "[Ce(H₂O)₈]³⁺ + C₆H₁₂NO₄⁻ ⇌ [Ce(C₆H₁₂NO₄)(H₂O)₄]²⁺ + 4 H₂O", "known_error": "Against 553 binding constants that were measured, or follow from measured constants, ωB97M-V's values with no outer waters were 9.3 powers of ten off on average (185% of their mean size), with a mean error of +9.3. The other methods' average misses were: PBE0-D3(BJ) 10.0, r²SCAN-D4 10.1, LC-ωPBE-D3(BJ) 10.4, CCSD(T) 9.1 (on 188). Between like-charged cases that differ only in the ion or the ligand, the 2741 changes were off by 121% of their measured mean size, and 93% of the 1754 of a power of ten or more had the right sign. Within one oxidation state, the 2708 changes were off by 120% of their measured mean size, and 93% of the 1736 of a power of ten or more had the right sign. The check of ωB97M-V, whose marks were 2 powers of ten, 50% and 85%, was missed. For the 80 with a ligand that we class, like this one, as binding by three or more donors, the mean error was +16.8, with a standard deviation of 9.9. For the 51 with this case's charges, the mean error was +10.5, with a standard deviation of 5.4. For the 12 with this ion, the mean error was +8.8, with a standard deviation of 4.4. Too few have this ligand to give an error for those.", "log₁₀ K of binding": {"ωB97M-V": 13.4, "PBE0-D3(BJ)": 13.6, "r²SCAN-D4": 12.6, "LC-ωPBE-D3(BJ)": 15.3}, "agreement": "The 4 methods agree in sign, and span 2.7, or 20% of ωB97M-V's value. They share the structures and the model of the water, whose errors aren't in that spread.", "in_another_continuum": {"ωB97M-V in C-PCM": 15.5}}], "free_energy's_parts_kJ_per_mol": {"ωB97M-V energy in a vacuum": -1007.3, "ωB97M-V SMD solvation": 978.9, "B3LYP-D4 nuclear motion, with spin and symmetry": -48.2, "total with no outer waters": -76.6, "ωB97M-V change to the model with outer waters": 28.4, "total with 12 outer waters": -48.2}, "species": [{"species": "[Ce(H₂O)₈]³⁺", "spin": "doublet", "spins_tried": ["doublet"], "ωB97M-V_⟨S²⟩": 0.75, "coordination_number": 8, "shape": "square antiprismatic", "bonds_to_the_centre": [{"donor": "H₂O", "B3LYP-D4_lengths_Å": [2.553, 2.557, 2.558, 2.562, 2.57, 2.571, 2.587, 2.587], "ωB97M-V_bond_orders": [0.32, 0.32, 0.32, 0.32, 0.31, 0.31, 0.3, 0.3]}], "ωB97M-V_charges_e": {"Ce": 1.59, "H₂O, on average": 0.18}, "ωB97M-V_spin_on_the_centre": 1.0, "most_positive_proton": {"on": "O", "ωB97M-V_charge_e": 0.432, "B3LYP-D4_bond_length_Å": 0.971}, "ωB97M-V_levels_eV": {"highest filled": -9.406, "lowest empty": 0.148}, "ωB97M-V_dipole_D": 0.64, "ωB97M-V_SMD_solvation_energy_kJ_per_mol": -1853.2, "B3LYP-D4_zero_point_energy_kJ_per_mol": 493.0, "symmetry_number": 8, "searched": {"relaxations by the learned potential": 528, "constitutions ranked by DFT": 22, "forms that DFT began to relax": 13}, "other_forms": [{"form": "[Ce(H₂O)₉]³⁺", "spin": "doublet", "shape": "tricapped trigonal prismatic", "donors": {"H₂O": 9}, "free_energy_above_it_with_no_outer_waters_kJ_per_mol": {"ωB97M-V": -2.5, "PBE0-D3(BJ)": 3.0, "r²SCAN-D4": -5.6, "LC-ωPBE-D3(BJ)": 4.5}}, {"form": "[Ce(H₂O)₇]³⁺", "spin": "doublet", "shape": "capped octahedral", "donors": {"H₂O": 7}, "free_energy_above_it_with_no_outer_waters_kJ_per_mol": {"ωB97M-V": 10.2, "PBE0-D3(BJ)": 6.1, "r²SCAN-D4": 14.4, "LC-ωPBE-D3(BJ)": 4.2}}], "forms_compared_with_outer_waters": {"about": "Each is from its own search, and as DFT left it. ", "forms": [{"form": "[Ce(H₂O)₈]³⁺", "spin": "doublet", "shape": "square antiprismatic", "donors": {"H₂O": 8}}, {"form": "[Ce(H₂O)₉]³⁺", "spin": "doublet", "shape": "capped square antiprismatic", "donors": {"H₂O": 9}}]}, "its_clusters_with_outer_waters": [{"hydrogen_bonds_given_to_the_outer_waters": 15, "hydrogen_bonds_taken_from_them": 6, "ωB97M-V_charge_on_them_e": 0.63, "B3LYP-D4_bonds_to_the_centre_Å": {"H₂O": [2.527, 2.54, 2.597, 2.598, 2.6, 2.601, 2.615, 2.618]}, "ωB97M-V_chemical_potential_less_that_with_no_outer_waters_kJ_per_mol": -4.1}, {"hydrogen_bonds_given_to_the_outer_waters": 15, "hydrogen_bonds_taken_from_them": 2, "ωB97M-V_charge_on_them_e": 0.85, "B3LYP-D4_bonds_to_the_centre_Å": {"H₂O": [2.527, 2.531, 2.538, 2.554, 2.568, 2.568, 2.625, 2.665]}, "ωB97M-V_chemical_potential_less_that_with_no_outer_waters_kJ_per_mol": -20.2}]}, {"species": "C₆H₁₂NO₄⁻", "spin": "singlet", "the_ligands'_movable_protons_are_on": {"alcohol O": 2}, "most_positive_proton": {"on": "O", "ωB97M-V_charge_e": 0.372, "B3LYP-D4_bond_length_Å": 0.985}, "ωB97M-V_most_negative_donor's_charge_e": -0.76, "ωB97M-V_levels_eV": {"highest filled": -7.805, "lowest empty": 1.123}, "ωB97M-V_dipole_D": 12.23, "ωB97M-V_SMD_solvation_energy_kJ_per_mol": -266.5, "B3LYP-D4_zero_point_energy_kJ_per_mol": 498.7, "symmetry_number": 1, "searched": {"relaxations by the learned potential": 440, "constitutions ranked by DFT": 7, "forms that DFT began to relax": 13}, "its_clusters_with_outer_waters": [{"hydrogen_bonds_given_to_the_outer_waters": 0, "hydrogen_bonds_taken_from_them": 7, "ωB97M-V_charge_on_them_e": -0.53, "ωB97M-V_chemical_potential_less_that_with_no_outer_waters_kJ_per_mol": -14.4}, {"hydrogen_bonds_given_to_the_outer_waters": 0, "hydrogen_bonds_taken_from_them": 7, "ωB97M-V_charge_on_them_e": -0.47, "ωB97M-V_chemical_potential_less_that_with_no_outer_waters_kJ_per_mol": -15.6}, {"hydrogen_bonds_given_to_the_outer_waters": 0, "hydrogen_bonds_taken_from_them": 7, "ωB97M-V_charge_on_them_e": -0.48, "ωB97M-V_chemical_potential_less_that_with_no_outer_waters_kJ_per_mol": -11.0}]}, {"species": "[Ce(C₆H₁₂NO₄)(H₂O)₄]²⁺", "spin": "doublet", "spins_tried": ["doublet"], "ωB97M-V_⟨S²⟩": 0.75, "coordination_number": 8, "shape": "distorted dodecahedral", "bonds_to_the_centre": [{"donor": "carboxyl O of C₆H₁₂NO₄", "B3LYP-D4_lengths_Å": [2.372], "ωB97M-V_bond_orders": [0.51]}, {"donor": "alcohol OH of C₆H₁₂NO₄", "B3LYP-D4_lengths_Å": [2.557, 2.591], "ωB97M-V_bond_orders": [0.31, 0.29]}, {"donor": "amine N of C₆H₁₂NO₄", "B3LYP-D4_lengths_Å": [2.787], "ωB97M-V_bond_orders": [0.26]}, {"donor": "H₂O", "B3LYP-D4_lengths_Å": [2.559, 2.593, 2.594, 2.624], "ωB97M-V_bond_orders": [0.32, 0.3, 0.29, 0.28]}], "ωB97M-V_charges_e": {"Ce": 1.5, "C₆H₁₂NO₄": -0.17, "H₂O, on average": 0.17}, "ωB97M-V_spin_on_the_centre": 1.01, "the_ligands'_movable_protons_are_on": {"alcohol O, bound to the centre": 2}, "most_positive_proton": {"on": "O", "ωB97M-V_charge_e": 0.431, "B3LYP-D4_bond_length_Å": 0.971}, "ωB97M-V_levels_eV": {"highest filled": -9.048, "lowest empty": 0.334}, "ωB97M-V_dipole_D": 23.78, "ωB97M-V_SMD_solvation_energy_kJ_per_mol": -1017.6, "B3LYP-D4_zero_point_energy_kJ_per_mol": 754.6, "symmetry_number": 0.5, "searched": {"relaxations by the learned potential": 552, "constitutions ranked by DFT": 73, "forms that DFT began to relax": 29}, "other_forms": [{"form": "[Ce(C₆H₁₂NO₄)(H₂O)₅]²⁺", "spin": "doublet", "shape": "capped square antiprismatic", "donors": {"amine N of C₆H₁₂NO₄": 1, "alcohol OH of C₆H₁₂NO₄": 2, "carboxyl O of C₆H₁₂NO₄": 1, "H₂O": 5}, "the_ligands'_movable_protons_are_on": {"alcohol O, bound to the centre": 2}, "free_energy_above_it_with_no_outer_waters_kJ_per_mol": {"ωB97M-V": -0.8, "PBE0-D3(BJ)": 4.8, "r²SCAN-D4": 1.5, "LC-ωPBE-D3(BJ)": 5.5}}], "B3LYP-D4_harmonic_wavenumbers_cm⁻¹": "10i 31 44 52 60 76 81 82 90 98 106 118 122 126 138 157 160 171 192 204 216 222 232 239 244 254 260 265 276 286 291 347 369 376 383 410 416 431 434 443 470 511 552 565 598 718 828 873 894 913 944 985 1007 1039 1042 1054 1096 1118 1133 1199 1252 1269 1289 1322 1344 1361 1370 1372 1384 1396 1406 1424 1436 1458 1463 1465 1477 1558 1564 1577 1583 1617 3008 3014 3044 3079 3080 3104 3111 3112 3141 3142 3755 3755 3758 3758 3758 3761 3832 3836 3837 3838", "B3LYP-D4_atoms_Å": "Ce 0.000 0.000 0.000; N -1.562 2.196 -0.710; C -1.093 3.352 0.085; C -0.882 3.017 1.549; O 0.081 1.956 1.698; C -1.374 2.448 -2.157; C -1.396 1.166 -2.968; O -0.372 0.257 -2.517; C -2.966 1.869 -0.399; C -3.164 0.822 0.697; O -2.183 0.028 0.928; O -4.266 0.754 1.265; H -0.136 3.690 -0.338; H -1.806 4.194 0.007; H -1.805 2.669 2.033; H -0.536 3.910 2.089; H -0.397 2.936 -2.292; H -2.144 3.141 -2.546; H -2.348 0.628 -2.861; H -1.249 1.391 -4.035; H -3.538 2.777 -0.141; H -3.449 1.437 -1.288; O 1.564 -0.678 1.909; O 1.836 -1.516 -1.101; O -0.885 -2.427 -0.217; O 1.904 1.550 -0.836; H -0.541 -2.988 -0.930; H 1.769 -0.029 2.601; H 1.601 2.406 -1.179; H 1.540 -2.110 -1.810; H 2.568 1.769 -0.162; H 0.479 0.501 -2.915; H 2.536 -0.977 -1.503; H 0.975 2.326 1.626; H -1.851 -2.509 -0.264; H 2.410 -1.094 1.678", "forms_compared_with_outer_waters": {"about": "Each is from its own search, and as DFT left it. Their free energies are by ωB97M-V and the learned potential's vibrations, and are unsure by about 10 kJ/mol. ", "forms": [{"form": "[Ce(C₆H₁₂NO₄)(H₂O)₄]²⁺", "spin": "doublet", "shape": "dodecahedral", "donors": {"amine N of C₆H₁₂NO₄": 1, "alcohol OH of C₆H₁₂NO₄": 2, "carboxyl O of C₆H₁₂NO₄": 1, "H₂O": 4}, "the_ligands'_movable_protons_are_on": {"alcohol O, bound to the centre": 2}, "free_energy_kJ_per_mol": 0}, {"form": "[Ce(C₆H₁₂NO₄)(H₂O)₅]²⁺", "spin": "doublet", "shape": "capped square antiprismatic", "donors": {"amine N of C₆H₁₂NO₄": 1, "alcohol OH of C₆H₁₂NO₄": 2, "carboxyl O of C₆H₁₂NO₄": 1, "H₂O": 5}, "the_ligands'_movable_protons_are_on": {"alcohol O, bound to the centre": 2}, "free_energy_kJ_per_mol": 4}]}, "its_clusters_with_outer_waters": [{"hydrogen_bonds_given_to_the_outer_waters": 10, "hydrogen_bonds_taken_from_them": 4, "ωB97M-V_charge_on_them_e": 0.44, "B3LYP-D4_bonds_to_the_centre_Å": {"carboxyl O of C₆H₁₂NO₄": [2.442], "alcohol OH of C₆H₁₂NO₄": [2.527, 2.595], "amine N of C₆H₁₂NO₄": [2.792], "H₂O": [2.55, 2.56, 2.581, 2.587]}, "ωB97M-V_chemical_potential_less_that_with_no_outer_waters_kJ_per_mol": -33.5}], "the_first_cluster's_B3LYP-D4_atoms_Å": "Ce 0.000 0.000 0.000; N -1.755 2.119 -0.473; C -1.243 3.264 0.311; C -0.951 2.905 1.759; O -0.019 1.820 1.849; C -1.719 2.416 -1.922; C -1.752 1.154 -2.767; O -0.669 0.279 -2.421; C -3.105 1.733 -0.032; C -3.118 0.718 1.106; O -2.160 -0.129 1.132; O -4.057 0.721 1.927; H -0.314 3.606 -0.164; H -1.964 4.104 0.288; H -1.861 2.605 2.298; H -0.545 3.789 2.273; H -0.785 2.955 -2.128; H -2.556 3.078 -2.215; H -2.686 0.592 -2.617; H -1.688 1.422 -3.833; H -3.704 2.615 0.249; H -3.633 1.235 -0.860; O 1.273 -0.914 2.012; O 1.722 -1.399 -1.278; O -0.946 -2.377 -0.384; O 1.675 1.810 -0.763; H -0.242 -3.061 -0.444; H 0.745 -0.739 2.832; H 1.630 2.400 -1.560; H 1.760 -2.346 -1.017; H 1.972 2.363 -0.008; H 0.102 0.425 -3.029; H 2.617 -1.013 -1.143; H 0.899 2.187 1.886; H -1.544 -2.666 0.341; H 1.458 -1.887 2.036; O 2.516 2.711 1.684; H 2.895 3.486 2.125; H 3.105 1.941 1.881; O 3.747 0.297 1.909; H 2.894 -0.187 2.035; H 4.320 0.025 2.642; O 1.750 3.225 -3.057; H 1.568 2.419 -3.597; H 1.019 3.832 -3.247; O -0.651 -3.400 3.750; H -0.466 -2.493 4.082; H -1.378 -3.252 3.102; O 1.375 0.736 -4.128; H 2.271 0.334 -3.977; H 1.166 0.582 -5.061; O 3.900 -0.195 -3.675; H 4.026 -1.130 -3.896; H 4.060 -0.139 -2.710; O -2.540 -2.700 1.851; H -2.530 -1.714 1.755; H -3.472 -2.964 1.832; O -2.902 0.023 4.348; H -3.385 -0.715 4.751; H -3.364 0.194 3.492; O 1.567 -3.620 2.256; H 2.301 -3.952 2.794; H 0.753 -3.662 2.833; O -0.263 -0.671 4.258; H -1.210 -0.372 4.256; H 0.129 -0.297 5.062; O 3.922 0.225 -0.895; H 3.187 0.883 -0.912; H 4.116 0.136 0.062; O 1.313 -3.956 -0.402; H 1.491 -4.839 -0.759; H 1.464 -4.000 0.576"}], "run_times": ["a search by a learned potential (OrbMol-v2, with a cheap continuum), with single points by B3LYP-D4 in C-PCM water in PySCF, 2 runs (3 to 31 atoms): 18 to 640 s each on 8 vCPUs (AMD EPYC).", "relaxation of the likeliest forms by B3LYP-D4 in C-PCM water, in PySCF, 3 runs (28 to 31 atoms): 551 to 1,688 s each on 16 vCPUs (Intel Xeon).", "a search by a learned potential (OrbMol-v2, with a cheap continuum), with single points and forces by B3LYP-D4 in C-PCM water in PySCF (31 atoms): 680 s on 8 vCPUs (AMD EPYC).", "a search by a learned potential (OrbMol-v2, with a cheap continuum and a closed-shell stand-in for the centre), with single points by B3LYP-D4 in C-PCM water in PySCF (28 atoms): 506 s on 8 vCPUs (AMD EPYC).", "a search by a learned potential (OrbMol-v2, with a cheap continuum and a closed-shell stand-in for the centre), with single points and forces by B3LYP-D4 in C-PCM water in PySCF (28 atoms): 740 s on 8 vCPUs (AMD EPYC).", "relaxation of the likeliest forms by B3LYP-D4 in C-PCM water, in PySCF, 3 runs (19 to 23 atoms): 225 to 383 s each on 8 vCPUs (AMD EPYC, Intel Xeon).", "relaxation of the likeliest forms by B3LYP-D4 in C-PCM water, in PySCF (3 atoms): 17 s on 4 vCPUs (AMD EPYC).", "vibrations by B3LYP-D4 in C-PCM water, in PySCF (3 atoms): 5 s on 4 vCPUs (AMD EPYC).", "def2-TZVPD single points in PySCF, in four functionals in SMD water, and in ωB97M-V also in C-PCM and a vacuum, 6 runs (3 to 25 atoms): 11 to 1,155 s each on 4 vCPUs (AMD EPYC, Intel Xeon).", "def2-TZVPD single points in PySCF, in four functionals in SMD water, and in ωB97M-V also in C-PCM and a vacuum, 4 runs (28 to 33 atoms): 748 to 2,077 s each on 8 vCPUs (AMD EPYC, Intel Xeon).", "vibrations by B3LYP-D4 in C-PCM water, in PySCF, 6 runs (28 to 39 atoms): 1,016 to 2,015 s each on 32 vCPUs (AMD EPYC, Intel Xeon).", "vibrations by B3LYP-D4 in C-PCM water, in PySCF, 3 runs (22 to 25 atoms): 516 to 1,107 s each on 16 vCPUs (AMD EPYC).", "a search of outer waters by a learned potential (OrbMol-v2, with a cheap continuum), 9 runs (59 to 75 atoms): 767 to 2,257 s each on 32 vCPUs (AMD EPYC, Intel Xeon).", "relaxation with outer waters by B3LYP-D4 in C-PCM water, in PySCF, 12 runs (61 to 75 atoms): 1,302 to 9,497 s each on 32 vCPUs (AMD EPYC, Intel Xeon).", "a search of outer waters by a learned potential (OrbMol-v2, with a cheap continuum), with a closed-shell stand-in for the centre, 6 runs (61 to 75 atoms): 1,537 to 2,475 s each on 32 vCPUs (AMD EPYC, Intel Xeon).", "def2-TZVPD single points in PySCF, in three functionals in SMD water, 7 runs (59 to 64 atoms): 695 to 1,954 s each on 32 vCPUs (AMD EPYC, Intel Xeon).", "vibrations with outer waters by B3LYP-D4 in C-PCM water, in PySCF, 25 runs (59 to 72 atoms): 2,207 to 6,563 s each on 32 vCPUs (AMD EPYC, Intel Xeon).", "a search by a learned potential (OrbMol-v2, with a cheap continuum), with single points by B3LYP-D4 in C-PCM water in PySCF, 2 runs (23 to 45 atoms): 289 to 2,217 s each on 16 vCPUs (AMD EPYC).", "a search by a learned potential (OrbMol-v2, with a cheap continuum), with single points and forces by B3LYP-D4 in C-PCM water in PySCF, 3 runs (23 to 48 atoms): 237 to 3,916 s each on 16 vCPUs (AMD EPYC).", "relaxation with outer waters by B3LYP-D4 in C-PCM water, in PySCF, 3 runs (59 atoms): 736 to 1,177 s each on 16 vCPUs (AMD EPYC).", "relaxation of the likeliest forms by B3LYP-D4 in C-PCM water, in PySCF, 4 runs (42 to 45 atoms): 1,957 to 5,606 s each on 32 vCPUs (AMD EPYC, Intel Xeon).", "a search by a learned potential (OrbMol-v2, with a cheap continuum and a closed-shell stand-in for the centre), with single points and forces by B3LYP-D4 in C-PCM water in PySCF (45 atoms): 4,469 s on 16 vCPUs (AMD EPYC).", "def2-TZVPD single points in PySCF, in four functionals in SMD water, and in ωB97M-V also in C-PCM and a vacuum, 8 runs (36 to 42 atoms): 1,203 to 2,088 s each on 16 vCPUs (AMD EPYC).", "def2-TZVPD single points in PySCF, in three functionals in SMD water, 2 runs (72 to 75 atoms): 1,941 to 2,132 s each on 60 vCPUs (AMD EPYC)."]}